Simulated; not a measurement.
{"fragment": "NiCl", "formula": "NiCl", "face": "NiSi(111)", "about": "Part of a network of reactions for the thermal atomic layer deposition of NiSi on itself. The slab was cut from the crystal at rev-vdW-DF2's lattice (a = 5.156, b = 3.364, c = 5.600 Å), and is 8.2 Å thick, with its lowest 57% of atoms held and Ni and Si outermost. In rev-vdW-DF2 it had the lowest surface energy, by only 1 to 3%, of 39 endings of 9 low-index faces that aren't polar, each in its smallest cell, at chemical potentials midway between those of the film's equilibria with its two neighbouring solids. In rev-vdW-DF2's tests of this slab with Cl, CO and an adatom, a finer k-mesh than the energies' moved an energy of adsorption by up to 0.01 eV (0.8%), a wider cell (where the site was the same) by 0.009 eV (0.7%), and more held layers by 0.03 eV (2.3%), where the percentages are of those energies' mean size.", "method": "Plane-wave PAW DFT. rev-vdW-DF2 made the structures and vibrations, from starts that learned potentials proposed, and r²SCAN+rVV10, optB88-vdW and RPBE are single points on those structures. optB88-vdW is close kin to rev-vdW-DF2, so their agreement shows little, and RPBE has no dispersion, so it binds large fragments too weakly. A star marks what is adsorbed. Each fragment is alone in its cell on a clean face, where a film that grows is crowded and rough. Energies are electronic, with no zero-point energy unless they say so. The slab is Ni42Si48, with its lowest 51 atoms held, in a cell of 1.16 nm² by 22.5 Å, with a dipole correction. Its k-mesh is 2×2 shifted for structures and 3×3 shifted for energies, which are extrapolated from a Gaussian smearing of 0.2 eV. Each energy had a search for lower electronic states. rev-vdW-DF2's also tested for a magnet, and the other methods have spin only where it found one. Free molecules and solids were relaxed in rev-vdW-DF2 too, in cells and meshes of their own, and each method has one cutoff for them and the slab. Atoms count as bonded within 1.22 times the sum of their covalent radii plus 0.1 Å, and hollows of different stacking aren't told apart. Wavenumbers are with the slab held still, so by the reduced mass the stretch of a bond to one of its atoms is too low, by up to about half where that atom is much the lighter.", "search": "The learned potential PET-MAD relaxed 40 starts, which were made by docking it at random sites. It then tried 16 changes to the lowest. Another learned potential relaxed 48 more starts. DFT relaxed 3 of the proposed structures.", "known_errors": ["Against 9 binding energies of H, O and small molecules on Ru, Rh and Ir, derived from measurements, the mean absolute error was 0.33 eV (29% of the mean size) in rev-vdW-DF2, 0.49 (43%) in r²SCAN+rVV10, 0.33 (29%) in optB88-vdW and 0.29 (25%) in RPBE. In rev-vdW-DF2, all of them were too strong. RPBE's error is mostly that of NH₃ and two alkanes, which it binds too weakly or not at all. In rev-vdW-DF2, 7 differences between them of over 0.2 eV (0.61 on average) were 25% off, and 100% had the right sign. So rev-vdW-DF2 missed our pass mark (0.2 eV and 25%, with differences under 50% off and 85% right in sign). Trends between faces are barely tested. No measured case had a halogen, a precursor or a large ligand, or was on Mo or a compound.", "In all 26 whole reactions that were checked against tabulated enthalpies (of metal halides, carbonyls and RuO₄), all four methods put the way from the gaseous precursor to the film too far uphill, by a mean 1.6 to 1.9 eV a molecule (47% to 57% of the mean size). Their spread doesn't show this error, and how it's shared among the steps is unknown.", "A random 75 early fragments were searched again, about three times as hard and from another seed. In rev-vdW-DF2 that found a state over 0.1 eV lower (3% of a mean formation energy) in 6 of them, by at most 0.8 eV. The larger ones among them had had about 50 to 65 starts on PET-MAD, where later ones have 112."], "first_starts_that_became_something_else_on_PET-MAD": {"Ni* + Cl*": 1}, "formation_energy_eV": {"reaction": "Ni(solid) + HCl(g) → NiCl* + 0.5 H2(g)", "rev-vdW-DF2": -1.9, "r²SCAN+rVV10": -2.05, "optB88-vdW": -1.91, "RPBE": -1.61, "range": "0.44 eV, 24% of their mean size (0.15 eV without RPBE)", "signs": "agree"}, "in_rev-vdW-DF2": {"bonded": "Ni to 2 Ni and 3 Si; Cl to 1 Si", "bonds_to_the_slab_Å": {"Ni1–Si(s)": [2.22, 2.25, 2.37], "Ni1–Ni(s)": [2.52, 2.65], "Cl2–Si(s)": [2.22]}, "own_bonds_Å": {"Ni1–Cl2": 2.31}, "bader_charge_e": -0.81, "bader_charges_e": {"Ni1": -0.17, "Cl2": -0.64}, "work_function_eV": {"clean": 4.92, "with_it": 4.99}, "d_band_centre_of_the_bonded_atoms_when_clean_eV": -2.1, "largest_move_of_a_slab_atom_Å": 0.14, "poses_and_their_eV_above_it_on_the_structures_mesh": [["Ni to 2 Ni and 3 Si; Cl to 1 Si", 0.0], ["Ni to 2 Ni and 3 Si; Cl to 1 Si", 0.24], ["Ni to 2 Ni and 3 Si; Cl to 1 Ni", 0.29]], "structure_Å": "Ni1 0.00 0.00 0.52; Cl2 1.53 -0.62 2.13; Ni(s) 1.30 0.92 -1.43; Si(s) -0.75 1.79 -0.60; Si(s) -1.13 -1.76 -0.21; Ni(s) -2.53 0.16 -0.24; Si(s) 2.19 -0.76 0.01"}, "run_times": ["a search for a fragment's poses with the learned potential PET-MAD (92 atoms): 144 s on 16 vCPUs (AMD EPYC).", "relaxations with a learned potential, and not DFT (92 atoms): 7 s on one shared H100.", "rev-vdW-DF2 relaxation of a slab, 4 runs (90 to 92 atoms): 40 to 135 s each on 16 vCPUs (AMD EPYC).", "rev-vdW-DF2 single point on a slab, with a search for lower electronic states, 3 runs (90 to 92 atoms): 17 to 423 s each on 16 vCPUs (AMD EPYC).", "r²SCAN+rVV10 single point on a slab, with a search for lower electronic states, 2 runs (90 to 92 atoms): 106 to 163 s each on 16 vCPUs (AMD EPYC).", "optB88-vdW single point on a slab, with a search for lower electronic states, 2 runs (90 to 92 atoms): 37 to 60 s each on 16 vCPUs (AMD EPYC).", "RPBE single point on a slab, with a search for lower electronic states, 2 runs (90 to 92 atoms): 27 to 47 s each on 16 vCPUs (AMD EPYC).", "rev-vdW-DF2 force constants of an adsorbate by finite differences in the DFT code (92 atoms): 196 s on 16 vCPUs (AMD EPYC)."]}